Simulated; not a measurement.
{"series": "Crystals in P6_3/mcm with 2 Cu, 6 Pb and 4+6 X in the primitive cell: Hall coefficients", "what_changes": "the element X, and at times its site or the structure's type", "about": "These values are gathered from the members' own records, and the series may have further members that aren't given here. A pair of members is compared in the methods that have both. The methods disagree on it if two put it in opposite orders, each by more than any stated margin, and it's otherwise too close to tell if one is within that margin. Signs are counted likewise. A percentage is null where the mean size is within the margin. Agreement between methods doesn't show that they're right.", "quantities": [{"quantity": "the mean weak-field Hall coefficient at 295 K, for equal mean free paths, in 1e-10 m³/C", "methods_and_checks": ["Plane-wave PAW DFT, on perfect crystals at zero pressure, some of which may really be disordered, or stable only at another pressure or temperature. The main method is r²SCAN. Every method takes the main one's 0 K lattice. The transport is semiclassical, and the scattering isn't calculated: all states are assumed to have equal paths. The mean is a third of the Hall tensor's trace, and is negative for electrons. Our Hall coefficients missed their lab check, which was fixed beforehand for equal paths. In 15 nonmagnetic compounds at room temperature, two of them silicides and none an aluminide, the main method's differed from the measured ones by a median 59%, with one sign wrong, and 5 of 14 elements' signs were wrong too. For equal times the compounds' differed by 57%, with no sign wrong. With the phonons' own scattering they differed by 39%, with no sign wrong, in the 14 that gave a value. Most of the measurements are of films or were read off figures, and three doubtful ones were left out. Other studies of three of our worst misses, which we looked for only afterwards, differ from those used by up to tenfold and lie nearer to ours, so these figures may overstate our errors up to twofold."], "members": [{"member": "Y5CuPb3 (P6_3/mcm)"}, {"member": "Hf5CuPb3 (P6_3/mcm)", "note": "In HSE06 the program warned of a possible lower state, with a gap or unpaired spins, though true metals can get that warning too. None was searched for. At 0 K, finer settings move r²SCAN's Hall tensor for equal paths by over 5% of its largest component. In r²SCAN its bands' parts of the mean Hall coefficient for equal paths nearly cancel, so unequal scattering could change even its sign. In r²SCAN its ρλ differs 3.9-fold between directions, so a polycrystal's Hall coefficient can lie far from this mean.", "r²SCAN": -1.08, "PBEsol": -0.658, "LAK": -1.48, "HSE06": -0.084, "r²SCAN with spin–orbit coupling": -0.288}]}, {"quantity": "the mean weak-field Hall coefficient at 295 K, for equal relaxation times, in 1e-10 m³/C", "methods_and_checks": ["Plane-wave PAW DFT, on perfect crystals at zero pressure, some of which may really be disordered, or stable only at another pressure or temperature. The main method is r²SCAN. Every method takes the main one's 0 K lattice. The transport is semiclassical, and the scattering isn't calculated: all states are assumed to have equal times. The mean is a third of the Hall tensor's trace, and is negative for electrons. Our Hall coefficients missed their lab check, which was fixed beforehand for equal paths. In 15 nonmagnetic compounds at room temperature, two of them silicides and none an aluminide, the main method's differed from the measured ones by a median 59%, with one sign wrong, and 5 of 14 elements' signs were wrong too. For equal times the compounds' differed by 57%, with no sign wrong. With the phonons' own scattering they differed by 39%, with no sign wrong, in the 14 that gave a value. Most of the measurements are of films or were read off figures, and three doubtful ones were left out. Other studies of three of our worst misses, which we looked for only afterwards, differ from those used by up to tenfold and lie nearer to ours, so these figures may overstate our errors up to twofold."], "members": [{"member": "Y5CuPb3 (P6_3/mcm)"}, {"member": "Hf5CuPb3 (P6_3/mcm)", "note": "In HSE06 the program warned of a possible lower state, with a gap or unpaired spins, though true metals can get that warning too. None was searched for. At 0 K, finer settings move r²SCAN's Hall tensor for equal paths by over 5% of its largest component. In r²SCAN its bands' parts of the mean Hall coefficient for equal paths nearly cancel, so unequal scattering could change even its sign. In r²SCAN its ρλ differs 3.9-fold between directions, so a polycrystal's Hall coefficient can lie far from this mean.", "r²SCAN": -2.3, "PBEsol": -2.26, "LAK": -3.1, "HSE06": -1.84, "r²SCAN with spin–orbit coupling": -2.3}]}, {"quantity": "the transverse magnetoresistance at 295 K, in 10 T and for a path of 10 nm, in %", "methods_and_checks": ["Plane-wave PAW DFT, on perfect crystals at zero pressure, some of which may really be disordered, or stable only at another pressure or temperature. The main method is r²SCAN. Every method takes the main one's 0 K lattice. The transport is semiclassical, and the scattering isn't calculated: all states are assumed to have equal paths. It's a mean over three axes at right angles, and has no lab check."], "members": [{"member": "Y5CuPb3 (P6_3/mcm)"}, {"member": "Hf5CuPb3 (P6_3/mcm)", "note": "In HSE06 the program warned of a possible lower state, with a gap or unpaired spins, though true metals can get that warning too. None was searched for.", "r²SCAN": 3.9, "PBEsol": 4.2, "LAK": 3.9, "HSE06": 3.6, "r²SCAN with spin–orbit coupling": 3.3}]}]}